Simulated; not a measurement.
{"series": "Exchange of hydroxide, oxide or water for C₆H₆O₂, to give Ta(V) with n × catecholate, at a net charge of −1", "what_changes": "the number of ligands, n", "about": "These values are gathered from the members' own records, and the series may have further members that aren't given here. A pair of members is compared in the methods that have both. The methods disagree on it if two put it in opposite orders, each by more than any stated margin, and it's otherwise too close to tell if one is within that margin. Signs are counted likewise. A percentage is null where the mean size is within the margin. Agreement between methods doesn't show that they're right.", "quantities": [{"quantity": "log₁₀ K of exchange, with 12 outer waters", "methods_and_checks": ["Single points in def2-TZVPD and SMD water, with any CCSD(T) in a local approximation (DLPNO) and near its basis limit, on B3LYP-D4's structures and vibrations of the lowest forms that a learned potential proposed, at 25 °C. Any CCSD(T) has ωB97M-V's outer waters. All methods share their arrangements, which scatter by about 6 kJ/mol a solute, so small differences between members may be chance. We found too few measured constants of this sort to check it. As a rough guide, this is the check of our binding constants. Against 553 binding constants that were measured, or follow from measured constants, ωB97M-V's values with 12 outer waters were 2.5 powers of ten off on average (50% of their mean size), with a mean error of +1.8.", {"for": ["n = 1"], "about": "The local approximation can err more for a metal's oxo ions than for other species. On seven such reactions it was within 0.04 eV of canonical CCSD(T) for four, and off by 1.0, 2.2 and 2.3 powers of ten for the rest, the last being for HMnO₄'s pKa with no outer waters, which it puts at −2.0 against the canonical −4.3 (about 50% off)."}], "members": [{"member": "n = 1", "note": "[TaO(OH)₄(H₂O)]⁻ + C₆H₆O₂ ⇌ [TaO(C₆H₄O₂)(OH)₂(H₂O)]⁻ + 2 H₂O.", "ωB97M-V": 7.8, "PBE0-D3(BJ)": 10.1, "r²SCAN-D4": 8.8, "CCSD(T)": 9.5}, {"member": "n = 2", "note": "[TaO(C₆H₄O₂)(OH)₂(H₂O)]⁻ + C₆H₆O₂ ⇌ [Ta(C₆H₄O₂)₂(OH)₂]⁻ + 2 H₂O.", "ωB97M-V": 5.8, "PBE0-D3(BJ)": 8.0, "r²SCAN-D4": 6.8}], "agreement": {"margin": 0.5, "all methods": {"on_each_member's_sign": {"agree": 2, "disagree": 0}, "on_each_pair's_order": {"agree": 1, "disagree": 0}}, "PBE0-D3(BJ) against ωB97M-V": {"on_each_member's_sign": {"agree": 2, "disagree": 0}, "on_each_pair's_order": {"agree": 1, "disagree": 0}, "mean_difference": 2.25, "mean_absolute_difference_as_percent_of_the_mean_size": 33.1, "mean_absolute_difference_in_changes_between_members_as_percent_of_their_mean_size": 5.0}, "r²SCAN-D4 against ωB97M-V": {"on_each_member's_sign": {"agree": 2, "disagree": 0}, "on_each_pair's_order": {"agree": 1, "disagree": 0}, "mean_difference": 1.0, "mean_absolute_difference_as_percent_of_the_mean_size": 14.7, "mean_absolute_difference_in_changes_between_members_as_percent_of_their_mean_size": 0.0}}}, {"quantity": "log₁₀ K of exchange, with no outer waters", "methods_and_checks": ["Single points in def2-TZVPD and SMD water, with any CCSD(T) in a local approximation (DLPNO) and near its basis limit, on B3LYP-D4's structures and vibrations of the lowest forms that a learned potential proposed, at 25 °C. Each species' form was chosen by ωB97M-V, allowing for outer waters, and so needn't be its lowest without them, or in another method. We found too few measured constants of this sort to check it. As a rough guide, this is the check of our binding constants. Against 553 binding constants that were measured, or follow from measured constants, ωB97M-V's values with no outer waters were 9.3 powers of ten off on average (185% of their mean size), with a mean error of +9.3.", {"for": ["n = 1"], "about": "The local approximation can err more for a metal's oxo ions than for other species. On seven such reactions it was within 0.04 eV of canonical CCSD(T) for four, and off by 1.0, 2.2 and 2.3 powers of ten for the rest, the last being for HMnO₄'s pKa with no outer waters, which it puts at −2.0 against the canonical −4.3 (about 50% off)."}], "members": [{"member": "n = 1", "note": "[TaO(OH)₄(H₂O)]⁻ + C₆H₆O₂ ⇌ [TaO(C₆H₄O₂)(OH)₂(H₂O)]⁻ + 2 H₂O.", "ωB97M-V": 9.0, "PBE0-D3(BJ)": 9.8, "r²SCAN-D4": 9.6, "LC-ωPBE-D3(BJ)": 9.5, "CCSD(T)": 10.7}, {"member": "n = 2", "note": "[TaO(C₆H₄O₂)(OH)₂(H₂O)]⁻ + C₆H₆O₂ ⇌ [Ta(C₆H₄O₂)₂(OH)₂]⁻ + 2 H₂O.", "ωB97M-V": 7.5, "PBE0-D3(BJ)": 8.2, "r²SCAN-D4": 8.3, "LC-ωPBE-D3(BJ)": 8.1}], "agreement": {"margin": 0.5, "all methods": {"on_each_member's_sign": {"agree": 2, "disagree": 0}, "on_each_pair's_order": {"agree": 1, "disagree": 0}}, "PBE0-D3(BJ) against ωB97M-V": {"on_each_member's_sign": {"agree": 2, "disagree": 0}, "on_each_pair's_order": {"agree": 1, "disagree": 0}, "mean_difference": 0.75, "mean_absolute_difference_as_percent_of_the_mean_size": 9.1, "mean_absolute_difference_in_changes_between_members_as_percent_of_their_mean_size": 6.7}, "r²SCAN-D4 against ωB97M-V": {"on_each_member's_sign": {"agree": 2, "disagree": 0}, "on_each_pair's_order": {"agree": 1, "disagree": 0}, "mean_difference": 0.7, "mean_absolute_difference_as_percent_of_the_mean_size": 8.5, "mean_absolute_difference_in_changes_between_members_as_percent_of_their_mean_size": 13.3}, "LC-ωPBE-D3(BJ) against ωB97M-V": {"on_each_member's_sign": {"agree": 2, "disagree": 0}, "on_each_pair's_order": {"agree": 1, "disagree": 0}, "mean_difference": 0.55, "mean_absolute_difference_as_percent_of_the_mean_size": 6.7, "mean_absolute_difference_in_changes_between_members_as_percent_of_their_mean_size": 6.7}}}, {"quantity": "the product's shortest bond from the centre to that ligand, in Å", "methods_and_checks": ["B3LYP-D4 in C-PCM water, with no outer waters. Each species' form was chosen by ωB97M-V, allowing for outer waters, and so needn't be its lowest without them, or in another method."], "members": [{"member": "n = 1", "note": "In [TaO(C₆H₄O₂)(OH)₂(H₂O)]⁻.", "B3LYP-D4": 2.074}, {"member": "n = 2", "note": "In [Ta(C₆H₄O₂)₂(OH)₂]⁻.", "B3LYP-D4": 2.04}]}]}